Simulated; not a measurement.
{"formula": "SnNbTe2", "space_group": "P-6m2", "property": "electric field gradients and quadrupole couplings", "method": {"name": "r²SCAN+rVV10", "program": "dft", "known_error": "In our tests on 74 crystals, 83 quadrupole couplings of various elements lay typically 10% from the measured ones, and within 25% four times in five, though small ones can be far off."}, "notes": ["The gradients are for atoms at rest. Vzz is the tensor's principal value of largest size. A coupling is the size of eQVzz/h, for the isotope's tabulated quadrupole moment Q (Stone, IAEA, INDC(NDS)-0833, 2021).", "Spin–orbit coupling is left out, which can move the gradients at and beside Sn and Te. In our tests it moved some heavy elements' by next to nothing, and Bi's in Bi₂Se₃ by over half."], "caution": "Some of these results are doubtful; see the notes after them.", "structure": {"cell": {"a": 3.623, "c": 9.904}, "sites": [["Sn", "1a", 0, 0, 0], ["Nb", "1d", "1/3", "2/3", 0.5], ["Te", "2g", 0, 0, 0.3162]], "relaxed_in": "r²SCAN+rVV10", "starting_structure": "a calculated one from the Alexandria database"}, "values": {"sites": {"Sn": {"Vzz_1e21_V_per_m2": 9.89, "asymmetry": 0.0}, "Nb": {"Vzz_1e21_V_per_m2": -5.41, "asymmetry": 0.0, "Vzz_axis": "along c", "isotope": "93Nb", "quadrupole_coupling_size_MHz": 41.9, "highest_NQR_line_MHz": 6.98}, "Te": {"Vzz_1e21_V_per_m2": 2.38, "asymmetry": 0.0}}}, "ground_state": {"method": "r²SCAN+rVV10", "program": "dft", "energy_above_hull_meV_per_atom": 115, "magnetic_order": "none"}, "notes_on_the_results": {"notes": ["By Löwdin's projections, Nb's d orbitals hold 4.47 electrons, and dxy + dx²−y² − (dxz + dyz)/2 − dz² is −0.11, with z along the axis of Vzz. These counts move charge from anions to cations, so they compare only between sites with like neighbours, and to about 0.03 electron. A positive imbalance makes Vzz more positive, but uneven p orbitals, which aren't counted, often outweigh it.", "At Sn and Te, a coarser mesh of k-points may change the gradient by up to a quarter, or by 0.04 × 10²¹ V/m² where it is small."]}, "run_times": {"this_property": ["r²SCAN+rVV10 single point with electric field gradients, 2 runs (4 atoms): 12 s (4,761 k-points) and 20 s (11,532 k-points) on 16 vCPUs (AMD EPYC).", "r²SCAN+rVV10 single point (4 atoms, 2,268 k-points): 31 s on 4 vCPUs (AMD EPYC).", "Together these used 11 vCPU-minutes."]}}